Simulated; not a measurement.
{"formula": "CaMg2Au6", "space_group": "Immm", "property": "Bader charges", "method": {"name": "r²SCAN, with Bader's analysis of the density", "program": "our DFT code", "known_error": "In our tests on over 100 crystals, our DFT code's and VASP's mean charges of an element differed by 0.01 e in the median, and by about 0.3 e at most, in perchlorates, where our DFT code's match a calculation with all the electrons."}, "notes": ["Sites are numbered by element in the order of the structure's list, and are given only where an element's atoms differ by 0.05 e or more.", "A Bader charge is not an oxidation state: in a salt it's usually smaller, and in an alloy it also counts how the atoms share the space.", "Our own script averages the atoms' charges, and gives any maximum of the density on a bond between two like atoms of a non-metal or metalloid to those atoms.", "Electrons between the atoms, as in an electride, count as an atom's unless the density has a maximum there.", "The values leave out spin–orbit coupling."], "values": {"mean_charges_e": {"Ca": 1.44, "Mg": 1.63, "Au": -0.78}, "charges_of_unlike_sites_e": {"Au1": -0.97, "Au2": -0.69}, "mean_basin_volumes_Å3": {"Ca": 13.2, "Mg": 6.3, "Au": 25.7}}, "structure": {"cell": {"a": 3.378, "b": 7.633, "c": 13.977}, "sites": [["Ca", "2a", 0, 0, 0], ["Mg", "4j", 0.5, 0, 0.3571], ["Au", "4h", 0, 0.1754, 0.5], ["Au", "8l", 0, 0.3171, 0.3223]], "relaxed_in": "r²SCAN", "starting_structure": "a calculated one from the Alexandria database"}, "ground_state": {"method": "r²SCAN", "program": "our DFT code", "energy_above_hull_meV_per_atom": 93, "magnetic_order": "none"}, "run_times": {"this_property": ["Our DFT code, r²SCAN single point with Bader charges (9 atoms, 540 k-points): 43 s on 4 vCPUs (Intel Xeon)."]}}